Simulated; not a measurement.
{"formula": "Li4(OH)3Cl", "space_group": "P2_1/m", "property": "Raman spectrum", "method": {"name": "harmonic modes at Γ, from force constants, Born charges and Raman tensors by perturbation theory in r²SCAN, with Placzek's formula for a powder's areas at 532 nm and 300 K, off resonance", "program": "The DFT code, with our own scripts for the modes, their symmetries and their areas", "known_error": "In our tests on 40 insulators, half of 110 measured Raman lines were met within 1.4%, and nine in ten within 7%; the line of largest area was the one that is measured strongest in 8 of 10 crystals (whose spectra we took from memory), and no efficiency was set against a measured one."}, "notes": ["Strongest means of largest area. Widths aren't calculated, and a narrow line may stand taller.", "Only a few kinds of bond are examined in naming a mode's motion, so it may also stretch others.", "The remaining notes are on the crystal's structure and ground state.", "The gap in r²SCAN is typically 20 to 30% too narrow, by our tests."], "values": {"lines_allowed_by_symmetry": 33, "strongest_line_cm-1": 3791, "strongest_line_percent_of_area": 33, "strongest_line_efficiency_1e-9_per_cm_per_sr": 40, "total_efficiency_1e-9_per_cm_per_sr": 120, "lines": [{"frequency_cm-1": 98, "symmetry": "Ag", "area_percent_of_strongest": 5, "kinetic_energy_and_motion": "Cl 39%, O 36%, Li 24%"}, {"frequency_cm-1": 105, "symmetry": "Ag", "area_percent_of_strongest": 12, "kinetic_energy_and_motion": "Cl 89%"}, {"frequency_cm-1": 112, "symmetry": "Bg", "area_percent_of_strongest": "<1", "kinetic_energy_and_motion": "Cl 68%, O 19%"}, {"frequency_cm-1": 157, "symmetry": "Ag", "area_percent_of_strongest": 3, "kinetic_energy_and_motion": "Cl 47%, O 34%, Li 16%"}, {"frequency_cm-1": 157, "symmetry": "Bg", "area_percent_of_strongest": 3, "kinetic_energy_and_motion": "O 56%, Li 20%, Cl 20%; shifts OH groups"}, {"frequency_cm-1": 206, "symmetry": "Ag", "area_percent_of_strongest": 11, "kinetic_energy_and_motion": "O 72%; shifts OH groups"}, {"frequency_cm-1": 212, "symmetry": "Bg", "area_percent_of_strongest": "<1", "kinetic_energy_and_motion": "O 53%, Li 26%; shifts OH groups"}, {"frequency_cm-1": 270, "symmetry": "Ag", "area_percent_of_strongest": 3, "kinetic_energy_and_motion": "O 58%, Li 27%; shifts OH groups"}, {"frequency_cm-1": 279, "symmetry": "Bg", "area_percent_of_strongest": 1, "kinetic_energy_and_motion": "O 83%; shifts OH groups"}, {"frequency_cm-1": 316, "symmetry": "Bg", "area_percent_of_strongest": "<1", "kinetic_energy_and_motion": "O 58%, Li 36%; shifts OH groups"}, {"frequency_cm-1": 316, "symmetry": "Ag", "area_percent_of_strongest": "<1", "kinetic_energy_and_motion": "Li 67%, O 27%"}, {"frequency_cm-1": 331, "symmetry": "Ag", "area_percent_of_strongest": 6, "kinetic_energy_and_motion": "O 65%, Li 32%; shifts OH groups"}, {"frequency_cm-1": 348, "symmetry": "Bg", "area_percent_of_strongest": 5, "kinetic_energy_and_motion": "Li 81%, O 18%"}, {"frequency_cm-1": 380, "symmetry": "Ag", "area_percent_of_strongest": 2, "kinetic_energy_and_motion": "Li 50%, O 44%"}, {"frequency_cm-1": 385, "symmetry": "Bg", "area_percent_of_strongest": "<1", "kinetic_energy_and_motion": "Li 58%, O 37%"}, {"frequency_cm-1": 392, "symmetry": "Ag", "area_percent_of_strongest": 7, "kinetic_energy_and_motion": "Li 66%, O 28%"}, {"frequency_cm-1": 403, "symmetry": "Ag", "area_percent_of_strongest": "<1", "kinetic_energy_and_motion": "O 50%, Li 42%; shifts OH groups"}, {"frequency_cm-1": 456, "symmetry": "Bg", "area_percent_of_strongest": 1, "kinetic_energy_and_motion": "Li 69%, O 20%"}, {"frequency_cm-1": 466, "symmetry": "Ag", "area_percent_of_strongest": 1, "kinetic_energy_and_motion": "Li 70%, O 28%"}, {"frequency_cm-1": 483, "symmetry": "Ag", "area_percent_of_strongest": 4, "kinetic_energy_and_motion": "Li 87%"}, {"frequency_cm-1": 508, "symmetry": "Ag", "area_percent_of_strongest": 5, "kinetic_energy_and_motion": "Li 84%"}, {"frequency_cm-1": 525, "symmetry": "Bg", "area_percent_of_strongest": 2, "kinetic_energy_and_motion": "Li 75%, O 18%"}, {"frequency_cm-1": 545, "symmetry": "Bg", "area_percent_of_strongest": "<1", "kinetic_energy_and_motion": "Li 70%, O 20%"}, {"frequency_cm-1": 572, "symmetry": "Ag", "area_percent_of_strongest": 4, "kinetic_energy_and_motion": "Li 82%"}, {"frequency_cm-1": 578, "symmetry": "Bg", "area_percent_of_strongest": "<1", "kinetic_energy_and_motion": "H 82%, Li 15%; turns OH groups"}, {"frequency_cm-1": 668, "symmetry": "Ag", "area_percent_of_strongest": 3, "kinetic_energy_and_motion": "H 80%, Li 17%; turns OH groups"}, {"frequency_cm-1": 692, "symmetry": "Bg", "area_percent_of_strongest": 3, "kinetic_energy_and_motion": "H 78%, Li 17%; turns OH groups"}, {"frequency_cm-1": 718, "symmetry": "Ag", "area_percent_of_strongest": 2, "kinetic_energy_and_motion": "H 85%; turns OH groups"}, {"frequency_cm-1": 738, "symmetry": "Bg", "area_percent_of_strongest": 9, "kinetic_energy_and_motion": "H 85%; turns OH groups"}, {"frequency_cm-1": 801, "symmetry": "Ag", "area_percent_of_strongest": 2, "kinetic_energy_and_motion": "H 88%; turns OH groups"}, {"frequency_cm-1": 3762, "symmetry": "Ag", "area_percent_of_strongest": 59, "kinetic_energy_and_motion": "H 94%; stretches O–H"}, {"frequency_cm-1": 3788, "symmetry": "Bg", "area_percent_of_strongest": 42, "kinetic_energy_and_motion": "H 94%; stretches O–H"}, {"frequency_cm-1": 3791, "symmetry": "Ag", "area_percent_of_strongest": 100, "kinetic_energy_and_motion": "H 94%; stretches O–H"}], "optical_modes_by_where_symmetry_allows_them": {"Raman": "19Ag + 14Bg", "infrared": "13Au + 17Bu"}, "mean_electronic_permittivity": 2.25}, "structure": {"cell": {"a": 5.345, "b": 7.342, "c": 6.177, "beta": 93.39}, "sites": [["Li", "2e", 0.0696, 0.25, 0.419], ["Li", "2e", 0.3933, 0.25, 0.1693], ["Li", "4f", 0.3516, 0.5162, 0.6435], ["O", "2e", 0.751, 0.25, 0.2483], ["O", "4f", 0.2864, 0.0499, 0.3443], ["H", "2e", 0.8361, 0.25, 0.115], ["H", "4f", 0.187, 0.5384, 0.2625], ["Cl", "2e", 0.1733, 0.25, 0.8207]], "relaxed_in": "r²SCAN", "starting_structure": "a calculated one from the Materials Project"}, "ground_state": {"method": "r²SCAN", "program": "dft", "energy_above_hull_meV_per_atom": 0, "magnetic_order": "none"}, "notes_on_the_results": {"notes": ["In the vibration at 3791 cm⁻¹, with the largest move of an atom taken as 0.1 Å, the first-order changes of length include +0.02 to +0.11 Å for O–H (0.96 Å long).", "For the three strongest lines, the sites with at least 15% of the kinetic energy are: H2 (93%) in the Ag line at 3791 cm⁻¹; H1 (93%) in the Ag line at 3762 cm⁻¹; H2 (94%) in the Bg line at 3788 cm⁻¹. An element's sites are numbered in the structure's order.", "A separate calculation of its harmonic spectrum, by frozen waves, found no imaginary mode at its own wavevectors."]}, "run_times": {"this_property": ["r²SCAN DFPT Γ-point phonons, permittivity and Born charges with their ground state (22 atoms, 45 k-points, further k-points of its own for the field's response): 39 s on 16 vCPUs (Intel Xeon).", "r²SCAN DFPT Raman tensors and χ⁽²⁾ with their ground state (22 atoms, 3×3×3 k-mesh, 48-point k-mesh for the density and further k-points of its own for the field's response): 39 s on 16 vCPUs (Intel Xeon).", "Together these used 21 vCPU-minutes."]}}